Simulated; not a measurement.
{"formula": "Sr2ZnO3", "space_group": "Pnma", "property": "lattice thermal conductivity", "of": {"temperature_K": 600}, "method": {"name": "the phonons' Boltzmann equation with three-phonon, four-phonon and isotope scattering, and wave-like tunnelling between branches, on forces from r²SCAN", "program": "The DFT code, phono3py 4.13 and FourPhonon 1.3, with our own scripts for the force constants", "known_error": "In our test of r²SCAN near 300 K on 7 crystals with such strongly damped phonons, it was typically a factor of 1.4 from the measured value, and mostly too low."}, "notes": ["The crystal is taken as perfectly ordered, and any mixing of its elements on one kind of site, as in a solid solution, would usually lower the conductivity, and greatly if their masses differ widely.", "The conductivity is a mean over directions, for the perfect lattice as it is at 0 K, whether or not that survives to this temperature.", "The force constants were fitted to the forces in 58 randomly displaced supercells, with Born charges found by perturbation theory with r²SCAN.", "The strongest bonds set the cubic forces' share, which says little of a loosely held atom.", "The carriers' medians are weighted by the heat that each mode carries, and that of the free path needn't be the product of the other two. These medians follow whichever modes still carry the heat, so more scattering can raise them.", "Branches are counted from the lowest at each wavevector.", "The phonons' mesh has 273 wavevectors, and a listed mode's share of the heat is that of all its equivalent wavevectors together. The modes nearest Γ also stand for the longer waves that the mesh misses, so their shares, and those of the lowest frequencies, depend on the mesh.", "Tunnelling between branches is in the conductivity, and is left out of the shares of the heat and of the medians. Tunnelling isn't calculated again for any figure in grains, with one isotope or without four-phonon scattering.", "The grains' walls are taken to scatter every phonon.", "Wavevectors q are in the reciprocal axes of the conventional cell.", "The remaining notes are on the crystal's structure and ground state.", "The gap in r²SCAN is typically 20 to 30% too narrow, by our tests."], "caution": "Some of these results are doubtful; see the notes after them.", "values": {"conductivity_W_per_m_K": 2.2, "conductivity_by_axis_W_per_m_K": {"a": 2.1, "b": 2.7, "c": 1.7}, "isotopically_pure_conductivity_W_per_m_K": 2.2, "conductivity_in_100_nm_grains_W_per_m_K": 1.9, "lattice_thermal_diffusivity_mm2_per_s": 0.8, "isochoric_heat_capacity_MJ_per_m3_K": 2.73, "heat_carriers": {"median_free_path_nm": 11, "median_speed_km_per_s": 2.7, "median_lifetime_ps": 3.9, "percent_of_heat_capacity_that_carries_half_the_heat": 0.73}, "frequency_below_which_heat_is_carried_cm-1": {"50%": 58, "90%": 175}, "percent_of_heat_by_frequency_cm-1": {"0 to 25": 9, "25 to 50": 30, "50 to 75": 23, "75 to 100": 9, "100 to 125": 8, "125 to 150": 6, "150 to 175": 6, "175 to 200": 3, "200 to 225": 2, "225 to 250": 0, "over 250": 5}, "percent_of_heat_by_branch": {"1": 19, "2": 19, "3": 14, "4": 5, "5": 10, "6": 1, "7 to 72": 31}, "modes_that_carry_the_most_heat": [{"branch": 2, "at": "q = (0, 0, 1/3)", "equivalent_wavevectors": 2, "frequency_cm-1": 26, "speed_km_per_s": 3.1, "lifetime_ps": 27, "percent_of_heat": 2.9}, {"branch": 3, "at": "q = (0, 1/13, 0)", "equivalent_wavevectors": 2, "frequency_cm-1": 41, "speed_km_per_s": 5.3, "lifetime_ps": 10, "percent_of_heat": 2.8}, {"branch": 1, "at": "q = (1/7, 0, 0)", "equivalent_wavevectors": 2, "frequency_cm-1": 21, "speed_km_per_s": 3.1, "lifetime_ps": 34, "percent_of_heat": 2.8}, {"branch": 5, "at": "q = (1/7, 1/13, 1/3)", "equivalent_wavevectors": 8, "frequency_cm-1": 68, "speed_km_per_s": 4.8, "lifetime_ps": 3.9, "percent_of_heat": 2.8}, {"branch": 2, "at": "q = (1/7, 1/13, 1/3)", "equivalent_wavevectors": 8, "frequency_cm-1": 40, "speed_km_per_s": 3.0, "lifetime_ps": 9.3, "percent_of_heat": 2.5}, {"branch": 5, "at": "q = (0, 1/13, 1/3)", "equivalent_wavevectors": 4, "frequency_cm-1": 58, "speed_km_per_s": 4.6, "lifetime_ps": 6.2, "percent_of_heat": 2.3}, {"branch": 3, "at": "q = (1/7, 0, 0)", "equivalent_wavevectors": 2, "frequency_cm-1": 36, "speed_km_per_s": 5.3, "lifetime_ps": 10, "percent_of_heat": 2.3}, {"branch": 3, "at": "q = (0, 0, 1/3)", "equivalent_wavevectors": 2, "frequency_cm-1": 41, "speed_km_per_s": 4.9, "lifetime_ps": 8.3, "percent_of_heat": 2.3}], "heat_capacity_weighted_anharmonic_linewidth_percent_of_frequency": 5.6, "cubic_forces_at_classical_thermal_displacements_percent_of_harmonic": 29, "four_phonon_percent_of_heat_carrying_phonons_scattering": 11, "tunnelling_percent_of_conductivity": 23}, "structure": {"cell": {"a": 7.222, "b": 3.485, "c": 13.917}, "sites": [["Sr", "4c", 0.0912, 0.25, 0.2175], ["Sr", "4c", 0.2196, 0.25, 0.9514], ["Zn", "4c", 0.1121, 0.25, 0.6248], ["O", "4c", 0.0197, 0.25, 0.4], ["O", "4c", 0.1655, 0.25, 0.7667], ["O", "4c", 0.363, 0.25, 0.5711]], "relaxed_in": "r²SCAN", "starting_structure": "a guess, made by putting other elements into another crystal's structure, and relaxing or resizing it with learned potentials"}, "ground_state": {"method": "r²SCAN", "program": "dft", "energy_above_hull_meV_per_atom": 6, "magnetic_order": "none"}, "notes_on_the_results": {"notes": ["The conductivity would be 10% higher without four-phonon scattering, and 1% lower in the relaxation-time approximation.", "Our own correction for the longest sound waves, which phono3py's mesh samples poorly, gives 12% of the conductivity.", "At 600 K its phonons are strongly damped. Heat then also shifts their frequencies, which is left out, and can change the value by a third or more.", "A separate calculation of its harmonic spectrum, by frozen waves, found no imaginary mode at its own wavevectors."]}, "run_times": {"this_property": ["Drawing of randomly displaced supercells: 2 s on 4 vCPUs (AMD EPYC).", "r²SCAN single point, 62 runs: from 7 s (72 atoms, 4 k-points) to 31 s (120 atoms, 6 k-points) on 16 vCPUs, summing to 14 min.", "r²SCAN DFPT permittivity and Born charges with their ground state (24 atoms, 30 k-points, 30-point k-mesh for the density and further k-points of its own for the field's response): 26 s on 16 vCPUs (AMD EPYC).", "phono3py and FourPhonon, phonon Boltzmann transport with three-phonon scattering and randomly sampled four-phonon processes, after a fit of force constants to given forces (24 atoms, 273 three-phonon q-points): 4.7 min on 16 vCPUs (AMD EPYC).", "Together these used 5.0 vCPU-hours."]}}